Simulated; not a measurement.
{"formula": "Rh2VSn", "space_group": "I4/mmm", "property": "relaxed structure and ground state", "method": {"name": "r²SCAN", "program": "ABINIT 10.8.3", "in_general": "The crystal is relaxed with density functional theory in ABINIT, a plane-wave PAW code, using r²SCAN, a meta-GGA functional, with spin. DFT starts from a learned potential's guess (PET-MAD or PET-OMat) where that lies near the starting structure, and from the starting structure too where the guess goes far. A few collinear magnetic orders are tried wherever a moment survives, and the relaxation keeps the starting symmetry unless such an order lowers it. All this is at 0 K, for perfectly ordered crystals, without zero-point energy, spin–orbit coupling, a Hubbard U or long-range dispersion forces. ABINIT's PAW files are the JTH set, which was made with PBE.", "caveats": ["Grey tin, the reference for Sn, really lies about 0.02 eV per atom below white tin, the metal (Mehl et al., arXiv:2010.07168), and r²SCAN makes that 0.13. So a metal's formation energy can be about 0.1 eV too high for each Sn atom, as our fit to measured intermetallics also finds, with a wide scatter. That changes its energy above competing phases only as far as elemental Sn is one of those competing phases.", "In our tests r²SCAN made most magnetic metals' net moments too large, a few by over half. A weak moment can be several times too large, and even a large one may not be real."]}, "notes": ["Grey tin, the reference for Sn, really lies about 0.02 eV per atom below white tin, the metal (Mehl et al., arXiv:2010.07168), and r²SCAN makes that 0.13. So a metal's formation energy can be about 0.1 eV too high for each Sn atom, as our fit to measured intermetallics also finds, with a wide scatter. That changes its energy above competing phases only as far as elemental Sn is one of those competing phases.", "In our tests r²SCAN made most magnetic metals' net moments too large, a few by over half. A weak moment can be several times too large, and even a large one may not be real."], "caution": "Some of these results are doubtful; see the notes after them.", "structure": {"cell": {"a": 4.113, "c": 7.202}, "sites": [["Rh", "4d", 0, 0.5, 0.25], ["V", "2a", 0, 0, 0], ["Sn", "2b", 0, 0, 0.5]], "relaxed_in": "r²SCAN", "starting_structure": "a measured one from the Crystallography Open Database", "before_relaxation": {"space_group": "I4/mmm", "cell": {"a": 4.062, "c": 7.291}, "sites": [["Rh", "4d", 0, 0.5, 0.25], ["V", "2a", 0, 0, 0], ["Sn", "2b", 0, 0, 0.5]]}}, "values": {"volume_Å3_per_atom": 15.23, "density_g_per_cm3": 10.24, "formation_energy_eV_per_atom": -0.487, "band_gap_eV": 0.0, "magnetic_order": "ferromagnetic", "net_spin_moment_μB_per_formula_unit": 1.89, "largest_atomic_spin_moment_μB": 1.69}, "measured": ["Measured at an unlisted temperature: a = 4.062 Å and c = 7.291 Å (Suits, Solid State Communications 18, 423, 1976; COD 1522974). The relaxed volume is 1.3% larger."], "notes_on_the_results": {"notes": ["Relaxed Rh₂VSn: space group I4/mmm, 4 atoms in the primitive cell, 15.23 Å³ per atom, 10.24 g/cm³", "Neighbours: Rh has 4 V at 2.73 Å, 4 Sn at 2.73 Å and 4 Rh at 2.91 Å [cuboctahedron]. V has 8 Rh at 2.73 Å and 4 Sn at 2.91 Å [cuboctahedron]. Sn has 8 Rh at 2.73 Å and 4 V at 2.91 Å [cuboctahedron].", "Formation energy: −0.487 eV per atom, from fcc Rh (space group Fm-3m), bcc V (space group Im-3m) and grey Sn (space group Fd-3m).", "Magnetism: undecided, since the lowest states are too close to rank with confidence. One has opposed spins and no net moment, and the results here are for another, which is ferromagnetic, with a net moment of 1.89 μB per formula unit (μ₀M = 0.362 T). The moments within atomic spheres, whose radii are about 0.4 of each atom's shortest bond and so grow with it, are V 1.69 μB.", "This is the lowest state found from seven collinear starts. On the structure relaxed from parallel spins, rougher runs with fewer k-points give the states these energies in meV per V, by the share of V–V pairs that are opposed: half at 4.11 Å, half at 4.63 Å and none at 7.22 Å, −7.8; half at 4.11 Å, half at 4.63 Å and all at 7.22 Å, −3.9; none at 4.11 Å, all at 4.63 Å and none at 7.22 Å, −3.9; parallel, 0; all at 4.11 Å, half at 4.63 Å and all at 7.22 Å, +2.3. With each relaxed and with the full k-points, the best other state lies 1.3 meV per V higher. The list leaves out further states, from +3.3 up.", "Band gap (r²SCAN): none, so it is a metal. The density of states at the Fermi level, averaged over about 0.1 eV, is 0.70 per eV per atom. Its spin polarisation is 61%, in favour of the majority spin."]}, "run_times": {"this_calculation": ["ABINIT, r²SCAN single point, 12 runs: from 74 s (4 atoms, 432 k-points, light settings) to 2.5 h (16 atoms, 512 k-points, spin-polarised) on 16 vCPUs, summing to 8.7 h.", "The learned potential PET-OMat, finite-difference Hessian to precondition DFT's relaxation, 6 runs: from 8 s to 13 s (both of those: 16 atoms) on 4 vCPUs (AMD EPYC), summing to 63 s.", "ABINIT, r²SCAN relaxation, 6 runs (spin-polarised): from 5.8 min (4 atoms, 400 k-points, 3 steps) to 6.0 h (16 atoms, 512 k-points, 2 steps) on 16 vCPUs, summing to 10 h.", "ABINIT, r²SCAN single point with band energies (4 atoms, 2,048 k-points, bands at 199 k-points, spin-polarised): 14 min on 16 vCPUs (Intel Xeon).", "Together these used 303 vCPU-hours."]}}